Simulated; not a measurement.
{"formula": "Ca2PbSnCl8", "space_group": "P2/m", "property": "Bader charges", "method": {"name": "r²SCAN+rVV10, with Bader's analysis of the density", "program": "our DFT code", "known_error": "In our tests on over 100 crystals, our DFT code's and VASP's mean charges of an element differed by 0.01 e in the median, and by about 0.3 e at most, in perchlorates, where our DFT code's match a calculation with all the electrons."}, "notes": ["A Bader charge is not an oxidation state: in a salt it's usually smaller, and in an alloy it also counts how the atoms share the space.", "Our own script averages the atoms' charges, and gives any maximum of the density on a bond between two like atoms of a non-metal or metalloid to those atoms.", "The values leave out spin–orbit coupling.", "The remaining notes are on the crystal's structure and ground state.", "Without spin–orbit coupling, the gap in r²SCAN+rVV10 of a halide of Tl or Pb is typically about 10% too narrow.", "With spin–orbit coupling a gap in r²SCAN+rVV10 is usually too narrow, so it needn't be nearer the real one than the gap without."], "values": {"mean_charges_e": {"Ca": 1.61, "Pb": 1.36, "Sn": 1.38, "Cl": -0.75}, "mean_basin_volumes_Å3": {"Ca": 13.4, "Pb": 24.0, "Sn": 22.2, "Cl": 34.1}}, "structure": {"cell": {"a": 6.322, "b": 8.418, "c": 6.563, "beta": 90.06}, "sites": [["Ca", "2i", 0, 0.2514, 0], ["Pb", "1g", 0.5, 0, 0.5], ["Sn", "1h", 0.5, 0.5, 0.5], ["Cl", "2m", 0.2353, 0, 0.1417], ["Cl", "2n", 0.2369, 0.5, 0.1473], ["Cl", "4o", 0.2431, 0.2539, 0.6573]], "relaxed_in": "r²SCAN+rVV10", "starting_structure": "a calculated one from the Alexandria database"}, "ground_state": {"method": "r²SCAN+rVV10", "program": "our DFT code", "energy_above_hull_meV_per_atom": 50, "magnetic_order": "none"}, "run_times": {"this_property": ["Our DFT code, r²SCAN+rVV10 single point with Bader charges (12 atoms, 108 k-points): 11 s on 16 vCPUs (Intel Xeon)."]}}